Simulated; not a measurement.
{"formula": "BiCu3Co4O12", "space_group": "Im-3", "property": "band gap under pressure", "method": {"name": "r²SCAN+U (U = 2.3 eV on Co), from cells of slightly less and more volume with the shape and atoms relaxed, at 0 K", "program": "dft", "known_error": "In our tests of r²SCAN on nine mostly stiff crystals without moments, the gap's dE/d ln V was on average 1.0 eV from the measured one and its dE/dP 7 meV per GPa, though a soft crystal's error per GPa can be many times that."}, "notes": ["The slopes leave out spin–orbit coupling, which can change them.", "The remaining notes are on the crystal's structure and ground state.", "r²SCAN binds monovalent Cu in oxides too weakly against divalent Cu and the metal, by about 0.1 eV for each Cu atom in our test against measurement. So it makes Cu₂O unstable against CuO and Cu, though the real one is stable.", "r²SCAN+U puts Cu's and Ag's filled d levels too high, so such a compound's gap is typically 0.8 to 1.5 eV too narrow, and can close."], "caution": "Some of these results are doubtful; see the notes after them.", "values": {"gap_slope_with_pressure_meV_per_GPa": 0.1, "gap_slope_with_log_volume_eV": -0.03, "least_direct_gap_slope_with_log_volume_eV": -0.03, "hydrostatic_bulk_modulus_GPa": 243}, "structure": {"cell": {"a": 7.136}, "sites": [["Bi", "2a", 0, 0, 0], ["Cu", "6b", 0, 0.5, 0.5], ["Co", "8c", 0.25, 0.25, 0.25], ["O", "24g", 0, 0.1755, 0.3099]], "relaxed_in": "r²SCAN+U (U = 2.3 eV on Co)", "starting_structure": "a calculated one from the Alexandria database"}, "ground_state": {"method": "r²SCAN+U", "program": "dft", "energy_above_hull_meV_per_atom": 35, "band_gap_eV": 0.53, "band_gap_with_spin_orbit_eV": 0.5, "magnetic_order": "none"}, "notes_on_the_results": {"notes": ["With 2% less and more volume (steps of 0.02 in ln V), and the shape and atoms relaxed, the pressure changes by +5.08 and −4.63 GPa, which is a bulk modulus of 243 GPa.", "The r²SCAN+U gap changes by +1 meV when squeezed and by 0 meV when stretched, so dE/d ln V is −0.03 eV and dE/dP is 0.1 meV per GPa.", "The gap stays direct, so the least direct gap has nearly the same slope.", "A slope of under 1 eV in the volume is within the method's error, so even its sign is unsure.", "The remaining notes are on the crystal's structure and ground state.", "One compound that might be among its lowest competing phases, Cu₅Co₁₉O₃₂ (structure by analogy, space group R3m, with 56 atoms in its primitive cell), went uncalculated, so the energy above the hull may be too low."]}, "run_times": {"this_property": ["r²SCAN+U relaxation in a fixed cell, 6 runs (20 atoms, 6×6×6 k-mesh): from 10 s (1 step) to 18 s (3 steps) on 16 vCPUs (AMD EPYC), summing to 88 s.", "r²SCAN+U single point with band energies, 3 runs (20 atoms, 6×6×6 k-mesh, bands at 43 k-points): 6 to 12 s each on 16 vCPUs (AMD EPYC), summing to 30 s.", "Together these used 31 vCPU-minutes."]}}